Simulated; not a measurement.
{"formula": "TlPuH2Br8", "space_group": "P-1", "property": "magnetic ground state among collinear orders", "method": {"name": "r²SCAN+rVV10", "program": "dft", "known_error": "On compounds of Ce, Yb and the actinides in our tests, it told rightly whether a magnet has a net moment or is an antiferromagnet in 29 of 41, and gave moments to 30 of 43 that have no magnetic order."}, "notes": ["The moments are spins alone, and a site's is that within a sphere whose radius is about 0.4 of its atom's shortest bond.", "A label such as Br1 counts that element's sites, in the structure's order.", "The values with spin–orbit coupling rest on a further run, with no atom moved and the spins started along c. All the others leave it out. A small change in an actinide's spin doesn't show that the coupling matters little.", "A partly filled 5f shell has several states in r²SCAN, and a calculation can end in one that is up to 0.1 eV per atom above the lowest, with another gap and another ranking of the magnetic orders.", "The moments on plutonium are the spins alone, without the orbital moment, which opposes the spin and is usually as large or larger. The real moments on plutonium, and their order, may be quite different, or they may vanish.", "r²SCAN puts the filled 5f levels of plutonium too high and the empty ones too low, so the real gap may be much wider than r²SCAN's, as it was by 1.5 to 2 eV in our tests of three dioxides."], "caution": "Some of these results are doubtful; see the notes after them.", "structure": {"cell": {"a": 6.658, "b": 7.174, "c": 9.049, "alpha": 106.52, "beta": 86.48, "gamma": 115.08}, "sites": [["Tl", "1a", 0, 0, 0], ["Pu", "1b", 0, 0, 0.5], ["H", "2i", 0.4517, 0.552, 0.7806], ["Br", "2i", 0.0953, 0.7729, 0.2369], ["Br", "2i", 0.0309, 0.7421, 0.653], ["Br", "2i", 0.4326, 0.2597, 0.5726], ["Br", "2i", 0.4533, 0.7149, 0.92]], "relaxed_in": "r²SCAN+rVV10", "starting_structure": "a calculated one from the Alexandria database"}, "values": {"magnetic_order": "antiferromagnetic", "kind_of_order_is_decided_in_this_method": true, "net_moment_μB_per_formula_unit": 0.0, "site_moments_μB": {"Pu": [3.53, -3.53], "Br1": [0.08, -0.08], "Br2": [0.09, -0.09], "Br3": [0.08, -0.08]}, "with_spin_orbit": {"sizes_of_spin_moments_μB": {"Pu": 3.27}}, "without_it_on_the_same_k_points": {"sizes_of_spin_moments_μB": {"Pu": 3.53}}, "list_of_orders": [{"order": "the ground state's order (spins opposed in all of the Pu–Pu pairs at 6.66 Å, all at 7.17 Å and all at 9.05 Å)", "energy_meV_per_magnetic_atom": -3.8}, {"order": "spins opposed in all of the Pu–Pu pairs at 6.66 Å, none at 7.17 Å and none at 9.05 Å", "energy_meV_per_magnetic_atom": -1.5}, {"order": "spins opposed in all of the Pu–Pu pairs at 6.66 Å, all at 7.17 Å and none at 9.05 Å", "energy_meV_per_magnetic_atom": -1.4}, {"order": "spins opposed in all of the Pu–Pu pairs at 6.66 Å, none at 7.17 Å and all at 9.05 Å", "energy_meV_per_magnetic_atom": -1.2}, {"order": "parallel spins", "energy_meV_per_magnetic_atom": 0}]}, "ground_state": {"method": "r²SCAN+rVV10", "program": "dft", "energy_above_hull_meV_per_atom": 70}, "notes_on_the_results": {"notes": ["By their coarse meshes of k-points, the list's energies can be several meV off.", "Spins are opposed in all of the Pu–Pu pairs at 6.66 Å and in all at 7.17 Å. The spins form alternating (1 −1 1) layers, 5.3 Å apart. With its spins parallel, the net moment is 3.00 μB per formula unit, which counts the spin outside the spheres too.", "This is the lowest state found from 12 collinear starts. The list's distances and energies, per Pu, are from rougher runs with fewer k-points, on the structure relaxed from parallel spins. With the full k-points, and relaxed only where that promised a gain, this state lies 2.0 meV per Pu below parallel spins. Relaxing this order promised next to no gain, so its structure is the one to which the parallel start relaxed. The list leaves out further states, from −0.4 up."]}}